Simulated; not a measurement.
{"material": "amorphous Ge₃₆Sb₁₆As₈Te₄₀", "family": "chalcogenide glasses", "design": {"Ge": 36, "As": 8, "Sb": 16, "Si": 0, "Ga": 0, "chalcogens": {"Te": 100}}, "nominal_atomic_percent": {"Ge": 36, "Sb": 16, "As": 8, "Te": 40.0}, "method": "A learned potential (a NEP fitted to r²SCAN-D3) cooled 16 melts of about 400 atoms from 1400 K at 0.5 K/ps in LAMMPS. The melts were cooled under 0.1 GPa, which was then released. The densities and neighbours are the potential's, at 300 K, over the 16 that stayed amorphous. The mean coordination counts an atom's neighbours, which lie within 1.18 times the sum of the covalent radii. The neighbours are counted in the same way. The rest are means over small cells, which the potential quenched faster. r²SCAN-D3 in the DFT code relaxed the atoms without spin, in a cell whose volume the potential had set, and HSE06 was run on the result. A gap lies between a cell's highest filled and lowest empty levels at Γ. The gap without tail states leaves about four orbitals per hundred atoms out of each band. The formation energy is from the elements' crystals, with no correction. The quench is many orders of magnitude faster than any real melt's, and the glass has no hydrogen or pores, so a deposited film may be denser or lighter. This composition may crystallise or unmix when it is really melted. In tests r²SCAN-D3 lowered the potential's resting cells by 20 to 75 meV/atom, so the potential's structures are approximate.", "check_against_measurements": {"summary": "This method's density was compared with 44 bulk chalcogenide glasses. It was 5% low on average and 12% low at worst, and a change between any two was off by 4.4% (root mean square). Between like glasses of one series it did no better than keeping the volume of an atom constant. The error follows the composition, for a reason that is unchecked. Ge–As–Se glasses with at most 25% Ge and at least 60% Se were 6 to 10% too light and GeS₂ 12%, while selenides with 33 to 40% Ge were within 2%, glasses with Ga within about 3%, and tellurides 0 to 5% too light. The number density is the same quantity over the known mean mass, so it has the same errors. No deposited film was compared, and nor was any gap, formation energy or coordination number.", "properties": {"density": {"bar": "met", "least_change_taken_as_resolved": "13%"}, "number density": {"bar": "met", "least_change_taken_as_resolved": "13%"}}}, "density_g_per_cm3": {"mean": 5.527, "standard_error": 0.01}, "atoms_per_nm3": {"mean": 32.421, "standard_error": 0.057}, "mean_coordination": {"mean": 3.175, "standard_error": 0.008}, "formation_energy_ev_per_atom": {"mean": 0.064, "standard_error": 0.004}, "r2scan_gap_ev": {"mean": 0.439, "standard_error": 0.062}, "r2scan_gap_without_tail_states_ev": {"mean": 0.978, "standard_error": 0.042}, "hse06_gap_ev": {"mean": 0.63, "standard_error": 0.074}, "hse06_gap_without_tail_states_ev": {"mean": 1.241, "standard_error": 0.045}, "each_glass_density_g_per_cm3": [5.519, 5.499, 5.53, 5.51, 5.555, 5.563, 5.444, 5.552, 5.582, 5.581, 5.538, 5.495, 5.494, 5.487, 5.568, 5.515], "neighbours": {"As": {"As": {"number": 0.324, "distance_angstrom": 2.496}, "Ge": {"number": 1.977, "distance_angstrom": 2.511}, "Sb": {"number": 0.781, "distance_angstrom": 2.749}, "Te": {"number": 0.207, "distance_angstrom": 2.694}}, "Ge": {"As": {"number": 0.439, "distance_angstrom": 2.511}, "Ge": {"number": 0.994, "distance_angstrom": 2.528}, "Sb": {"number": 0.35, "distance_angstrom": 2.755}, "Te": {"number": 1.998, "distance_angstrom": 2.735}}, "Sb": {"As": {"number": 0.391, "distance_angstrom": 2.749}, "Ge": {"number": 0.788, "distance_angstrom": 2.755}, "Sb": {"number": 0.707, "distance_angstrom": 2.984}, "Te": {"number": 1.584, "distance_angstrom": 2.97}}, "Te": {"As": {"number": 0.041, "distance_angstrom": 2.694}, "Ge": {"number": 1.798, "distance_angstrom": 2.735}, "Sb": {"number": 0.634, "distance_angstrom": 2.97}, "Te": {"number": 0.016, "distance_angstrom": 3.034}}}, "small_cells": {"asked": 6, "relaxed": 6, "with_hse06": 6, "whose_relaxation_ended_early": 0, "with_crystalline_order": 0}, "run_times": ["a learned potential's quench at 0.5 K/ps in LAMMPS, 4 melts to a run, 4 runs (400 atoms): 4,789 to 5,182 s each on 4 vCPUs (Intel Xeon).", "a learned potential's quench of 6 small cells in LAMMPS (81 atoms): 372 s on 4 vCPUs (AMD EPYC).", "r²SCAN-D3 relaxation, 6 runs (77 to 82 atoms): 69 to 229 s each on 16 vCPUs (AMD EPYC, Intel Xeon).", "r²SCAN-D3 single point, 6 runs (77 to 82 atoms): 14 to 19 s each on 16 vCPUs (AMD EPYC, Intel Xeon).", "HSE06 single point, 6 runs (77 to 82 atoms): 27 to 52 s each on 16 vCPUs (AMD EPYC)."]}